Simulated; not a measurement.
{"formula": "Na2Cu(SO4)2·2H2O", "space_group": "P2_1/c", "property": "magnetic ground state among collinear orders", "method": {"name": "r²SCAN", "program": "dft", "known_error": "On insulators without a U in our tests, it told rightly whether a magnet has a net moment or is an antiferromagnet in 124 of 135, missed measured ordered moments by 0.4 μB on average, and gave an order to 9 of 22 that really have none."}, "notes": ["The moments are spins alone, and a site's is that within a sphere whose radius is about 0.4 of its atom's shortest bond.", "A label such as O3 counts that element's sites, in the structure's order."], "caution": "Some of these results are doubtful; see the notes after them.", "structure": {"cell": {"a": 5.769, "b": 12.597, "c": 5.546, "beta": 109.02}, "sites": [["Na", "4e", 0.4288, 0.124, 0.7918], ["Cu", "2a", 0, 0, 0], ["H", "4e", 0.0688, 0.2006, 0.018], ["H", "4e", 0.2934, 0.1451, 0.2182], ["S", "4e", 0.2405, 0.6183, 0.0423], ["O", "4e", 0.0034, 0.6725, 0.9833], ["O", "4e", 0.1694, 0.1351, 0.049], ["O", "4e", 0.2355, 0.5422, 0.8304], ["O", "4e", 0.2973, 0.5578, 0.2825], ["O", "4e", 0.4417, 0.6941, 0.0574]], "relaxed_in": "r²SCAN", "starting_structure": "a measured one from the Crystallography Open Database"}, "values": {"magnetic_order": "ferromagnetic", "kind_of_order_is_decided_in_this_method": false, "net_moment_μB_per_formula_unit": 1.0, "magnetisation_T": 0.061, "site_moments_μB": {"Cu": 0.73, "O3": 0.05}, "list_of_orders": [{"order": "spins opposed in none of the Cu–Cu pairs at 5.55 Å, none at 5.77 Å and all at 6.88 Å", "energy_meV_per_magnetic_atom": 0.0}, {"order": "spins opposed in none of the Cu–Cu pairs at 5.55 Å, none at 5.77 Å and half at 6.88 Å", "energy_meV_per_magnetic_atom": 0.0}, {"order": "parallel spins", "energy_meV_per_magnetic_atom": 0}, {"order": "spins opposed in none of the Cu–Cu pairs at 5.55 Å, all at 5.77 Å and all at 6.88 Å", "energy_meV_per_magnetic_atom": 0.1}, {"order": "spins opposed in all of the Cu–Cu pairs at 5.55 Å, all at 5.77 Å and half at 6.88 Å", "energy_meV_per_magnetic_atom": 0.8}]}, "ground_state": {"method": "r²SCAN", "program": "dft", "energy_above_hull_meV_per_atom": 0}, "notes_on_the_results": {"notes": ["By their coarse meshes of k-points, the list's energies can be several meV off.", "The lowest orders that were compared lie within 1 meV per magnetic atom of each other, so in this method the crystal would order only below about 10 K, if at all, unless other pairs of spins couple more strongly.", "The magnetic order is undecided, since the lowest states are too close to rank with confidence. One of them has opposed spins and no net moment, and the values are for another.", "This is the lowest state found from nine collinear starts. The list's distances and energies, per Cu, are from rougher runs with fewer k-points, on the structure relaxed from parallel spins. With the full k-points, and relaxed only where that promised a gain, the best other state lies within 0.1 meV per Cu of it. In the rougher runs, an opposed order at +0.9 meV per Cu has a gap in r²SCAN that is 0.06 eV wider than parallel spins'. The list leaves out further states, from +0.1 up.", "Without a U, the gap in r²SCAN of a compound with moments on an open d shell can be several times too narrow."]}}